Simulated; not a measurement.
{"formula": "CsLiSO4", "space_group": "P2_1/c", "property": "refractive index and optical absorption", "method": {"name": "r²SCAN by independent particles, moved to HSE06's gap, without excitons, local fields, phonons or spin–orbit coupling", "program": "dft", "known_error": "In our tests on 54 crystals with direct gaps over 1.2 eV, it missed the refractive index measured below the gap by 3% on average, while Abbe numbers were about a quarter too high, and absorption near the edge was often only half the measured."}, "notes": ["The onsets share the error of HSE06's gap. In our tests on 19 crystals other than halides to which it gave over 6 eV, HSE06 missed the measured gap, mostly an edge of absorption, by 0.65 eV on average, and was usually too narrow.", "The remaining notes are on the crystal's structure and ground state.", "The gap in r²SCAN is typically 20 to 30% too narrow, by our tests."], "values": {"refractive_index_at_long_wavelengths": 1.55, "electronic_permittivity": 2.42, "refractive_index_at_589_nm": 1.56, "birefringence_at_long_wavelengths": 0.007, "birefringence_at_589_nm": 0.007, "abbe_number": 79, "onset_of_direct_absorption_at_1_per_μm_eV": 8.36, "onset_above_band_gap_eV": 1.1, "onset_of_direct_absorption_at_10_per_μm_eV": 8.69, "direct_absorption_at_589_nm_per_μm": 0, "efficiency_of_an_ideal_solar_cell_0.5_μm_thick_by_direct_absorption_percent": 0.0}, "structure": {"cell": {"a": 5.44, "b": 8.904, "c": 10.833, "beta": 119.86}, "sites": [["Cs", "4e", 0.0358, -0.0012, 0.2801], ["Li", "4e", 0.3381, 0.6781, 0.5846], ["S", "4e", 0.3271, 0.2013, 0.0815], ["O", "4e", 0.0362, 0.2532, 0.9788], ["O", "4e", 0.3359, 0.0358, 0.0862], ["O", "4e", 0.4087, 0.2392, 0.7243], ["O", "4e", 0.4742, 0.7415, 0.964]], "relaxed_in": "r²SCAN", "starting_structure": "a calculated one from the Materials Project"}, "ground_state": {"method": "r²SCAN", "program": "dft", "energy_above_hull_meV_per_atom": 0, "magnetic_order": "none"}, "notes_on_the_results": {"notes": ["Every transition is moved up by 1.07 eV, which makes the least direct gap 7.29 eV, as in HSE06. The band gap in HSE06 is 7.25 eV, and without phonons nothing is absorbed between the two.", "The transition across r²SCAN's least direct gap, at Γ, is forbidden or nearly so: its Kane energy 2|p|²/m is under 0.01 eV. The first transition at that point whose mean Kane energy is 1 eV or more lies 1.81 eV higher.", "Direct absorption that is under 1 per μm, but can still matter in a thick piece, begins at the least direct gap of 7.29 eV.", "Some polarisation reaches 1 per μm at 8.31 eV, and at 8.45 eV all of them do, a spread of 0.14 eV. The first polarisation lies along b and the last at 5° from a, 90° apart.", "Up to 14 eV, the mean ε₂, smoothed by 0.1 eV, has peaks of 0.87 at 8.9 eV and 3.2 at 11.4 eV."]}, "run_times": {"this_property": ["HSE06 single point with band energies (28 atoms, 18 k-points, bands at 6 k-points): 43 s on 16 vCPUs (AMD EPYC).", "r²SCAN single point with independent-particle optics (28 atoms, 40 k-points, 100 empty bands, k·p interpolation between the k-points): 15 min on 4 vCPUs (AMD EPYC).", "r²SCAN single point with independent-particle optics (28 atoms, 40 k-points, 1 k-point for the optics, 63 empty bands): 14 s on 16 vCPUs (AMD EPYC).", "Together these used 74 vCPU-minutes."]}}